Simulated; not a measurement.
{"formula": "Na2Ca2IrO6", "space_group": "C2/m", "property": "magnetic ground state among collinear orders", "method": {"name": "r²SCAN", "program": "dft", "known_error": "On insulators without a U in our tests, it told rightly whether a magnet has a net moment or is an antiferromagnet in 124 of 135, missed measured ordered moments by 0.4 μB on average, and gave an order to 9 of 22 that really have none. Its competing phases and elements may have used any of our builds. Put on one zero, their energies agreed within 0.13 meV per atom in nine of ten, but about one magnetic run in fifty ended in another state."}, "notes": ["The moments are spins alone, and a site's is that within a sphere whose radius is about 0.4 of its atom's shortest bond. That holds only a third to three quarters of a 4d or 5d ion's spin.", "A label such as O1 counts that element's sites, in the structure's order.", "The values with spin–orbit coupling rest on a further run, with no atom moved and the spins started along c. All the others leave it out.", "With spin–orbit coupling a gap in r²SCAN is usually too narrow, so it needn't be nearer the real one than the gap without.", "The magnetic orders were compared without spin–orbit coupling, which is strong on Ir, and can change which is lowest."], "caution": "Some of these results are doubtful; see the notes after them.", "structure": {"cell": {"a": 5.774, "b": 9.678, "c": 5.774, "beta": 106.97}, "sites": [["Na", "4g", 0, 0.1561, 0], ["Ca", "4h", 0, 0.3377, 0.5], ["Ir", "2c", 0, 0, 0.5], ["O", "4i", 0.2162, 0, 0.2978], ["O", "8j", 0.1973, 0.1461, 0.6973]], "relaxed_in": "r²SCAN", "starting_structure": "a calculated one from the Alexandria database"}, "values": {"magnetic_order": "antiferromagnetic", "kind_of_order_is_decided_in_this_method": true, "net_moment_μB_per_formula_unit": 0.0, "site_moments_μB": {"Ir": [1.2, -1.2], "O1": [0.17, -0.17], "O2": [0.18, -0.18]}, "with_spin_orbit": {"sizes_of_spin_moments_μB": {"Ir": 1.14, "O": 0.17}}, "without_it_on_the_same_k_points": {"sizes_of_spin_moments_μB": {"Ir": 1.2, "O": 0.18}}, "list_of_orders": [{"order": "the ground state's order (spins opposed in all of the Ir–Ir pairs at 5.63 Å and half at 5.77 Å)", "energy_meV_per_magnetic_atom": -16.2}, {"order": "spins opposed in half of the Ir–Ir pairs at 5.63 Å and all at 5.77 Å", "energy_meV_per_magnetic_atom": -12.5}, {"order": "spins opposed in all of the Ir–Ir pairs at 5.63 Å and none at 5.77 Å", "energy_meV_per_magnetic_atom": -10.8}, {"order": "spins opposed in half of the Ir–Ir pairs at 5.63 Å and half at 5.77 Å", "energy_meV_per_magnetic_atom": -9.1}, {"order": "parallel spins", "energy_meV_per_magnetic_atom": 0}]}, "ground_state": {"method": "r²SCAN", "program": "dft", "energy_above_hull_meV_per_atom": 55}, "notes_on_the_results": {"notes": ["By their coarse meshes of k-points, the list's energies can be several meV off.", "Spins are opposed in all of the Ir–Ir pairs at 5.63 Å and in half at 5.77 Å.", "This is the lowest state found from seven collinear starts. The list's distances and energies, per Ir, are from rougher runs with fewer k-points, on the structure relaxed from parallel spins. With the full k-points, and relaxed only where that promised a gain, this state lies 16.2 meV per Ir below parallel spins. Relaxing this order promised next to no gain, so its structure is the one to which the parallel start relaxed. The list leaves out further states, from −5.4 up.", "Without a U, the gap in r²SCAN of a compound with moments on an open d shell can be several times too narrow."]}}